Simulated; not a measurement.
{"formula": "MgPt6In", "space_group": "P4/mmm", "property": "Bader charges", "method": {"name": "r²SCAN, with Bader's analysis of the density", "program": "our DFT code", "known_error": "In our tests on over 100 crystals, our DFT code's and VASP's mean charges of an element differed by 0.01 e in the median, and by about 0.3 e at most, in perchlorates, where our DFT code's match a calculation with all the electrons."}, "notes": ["Sites are numbered by element in the order of the structure's list, and are given only where an element's atoms differ by 0.05 e or more.", "A Bader charge is not an oxidation state: in a salt it's usually smaller, and in an alloy it also counts how the atoms share the space.", "Our own script averages the atoms' charges, and gives any maximum of the density on a bond between two like atoms of a non-metal or metalloid to those atoms.", "Electrons between the atoms, as in an electride, count as an atom's unless the density has a maximum there.", "The values leave out spin–orbit coupling."], "values": {"mean_charges_e": {"Mg": 1.66, "Pt": -0.47, "In": 1.14}, "charges_of_unlike_sites_e": {"Pt1": -0.49, "Pt2": -0.43, "Pt3": -0.47}, "mean_basin_volumes_Å3": {"Mg": 4.9, "Pt": 18.0, "In": 12.7}}, "structure": {"cell": {"a": 3.966, "c": 7.967}, "sites": [["Mg", "1a", 0, 0, 0], ["Pt", "1c", 0.5, 0.5, 0], ["Pt", "1d", 0.5, 0.5, 0.5], ["Pt", "4i", 0, 0.5, 0.2433], ["In", "1b", 0, 0, 0.5]], "relaxed_in": "r²SCAN", "starting_structure": "a calculated one from the Alexandria database"}, "ground_state": {"method": "r²SCAN", "program": "our DFT code", "energy_above_hull_meV_per_atom": 2, "magnetic_order": "none"}, "run_times": {"this_property": ["Our DFT code, r²SCAN single point with Bader charges (8 atoms, 810 k-points): 22 s on 4 vCPUs (AMD EPYC)."]}}